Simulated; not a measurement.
{"material": "amorphous SiO₂/largely crystalline HfO₂ with an oxide layer of 75% Ag and 25% Mg", "family": "dipole layers between amorphous silica and largely crystalline hafnia", "design": {"dopant": "Mg", "codopant": "Ag", "share": 75}, "added_cations_1e14_per_cm2": {"Ag": 5.44, "Mg": 1.81}, "method": "Learned potentials made this structure. NEP89 quenched the two films, and PET-MAD relaxed them, and then, with every mass set to 25 u, melted the middle of the stack at 5000 K, held it at 3200 K for 4.5 ps, cooled it to 1400 K in 9 ps and then to 100 K, and relaxed it. r²SCAN at 500 eV (PAW, Γ point, dipole correction) then relaxed it for up to 12 steps, towards 0.12 eV/Å. Atoms tagged 0 stayed where the potentials put them, and those tagged 2 moved as one body. The undoped stacks' and crystalline oxides' values were calculated beforehand in the DFT code, with the same PAW files. A threshold shift is the vacuum step of a blank, which is the same stack with a layer of HfO₂, less this stack's.", "check_against_measurements": "This method missed its check: for six elements, differences between mean shifts were 0.32 V off, where 0.25 was allowed and predicting no change gives 0.44. That supports a large change's direction, and not its size. The other quantities are unchecked. No measured shift was compared for Ag.", "limits": "There is no silicon channel, gate metal or fixed charge, and the layer was put at the interface by hand. The potentials have no explicit long-range electrostatics. PET-MAD's energies favour large dipoles more than r²SCAN's do, so it probably exaggerates differences between layers. The slab's free faces can set its gap. The melt's height is fixed by an assumed volume for each oxide, which the added thickness mostly repeats.", "note": "This is one small glass. Its step scatters from glass to glass by 0.6 to 1.2 V, depending on the layer, so only the mean of many is a prediction. A state's shares are as the DFT code divides it among the atoms, and another division would give other shares.", "zero_of_the_shifts": "The blank only adds HfO₂ to HfO₂, which should shift nothing, yet its vacuum step lies 0.26 ± 0.05 V from that of the stack with no layer, for an unknown cause. So the zero of these shifts is unsure by about that much, and those from the blank were mostly more negative than the measured ones.", "threshold_shift_of_all_cells_V": {"mean": -0.831, "standard_error": 0.078, "cells": 123, "mean_from_the_stack_with_no_layer": -0.569}, "r2SCAN": {"vacuum_step_hafnia_less_silica_eV": -0.217, "slab_gap_eV": 2.522, "highest_filled_state_shares": {"O": 0.42, "Si": 0.01, "Hf": 0.01, "Ag": 0.56, "Mg": 0.0}, "lowest_empty_state_shares": {"O": 0.45, "Si": 0.09, "Hf": 0.01, "Ag": 0.43, "Mg": 0.01}, "threshold_shift_V": -1.178, "largest_force_left_eV_per_angstrom": 0.131, "dopants": {"Ag": {"effective_coordination_number": 2.19, "oxygen_bond_angstrom": 2.171, "share_of_its_oxygens_on_Si": 0.73, "share_of_its_oxygens_on_Hf": 0.27}, "Mg": {"effective_coordination_number": 3.94, "oxygen_bond_angstrom": 2.028, "share_of_its_oxygens_on_Si": 0.29, "share_of_its_oxygens_on_Hf": 0.71}}, "Si_O_Si_bridges": 44, "oxygens_on_one_Si": 8, "O_O_bonds": 0}, "structure_from_the_learned_potentials": {"cell_angstrom": [10.5, 10.5, 28.0], "elements": "O O Si O Si O O O O O Si Si O O O O O O O Si O O Si O O O O O Si O O O O Si O Si O Si O O Si O O O Si O O O Si O Si Si Si Si Si O O O O O O O O O Si Si Si Si O Si O Si O O O Hf O O O O O O O Hf Hf O O O O O Hf Hf O O O O O O Hf Hf O O Hf O Hf O O Hf Hf O Hf Hf O O Hf O Hf O O Hf O O O O O O Hf O Hf O O Hf O O O Hf O Hf Hf O O Hf Hf O O O O Ag Mg Ag Ag Mg O Ag O Ag Ag", "tags": "1110110010000111110001001100101010111010100110110100000000110000011111112122121211122221112122111121111112211221122212222121222211221112112221121111111111111", "positions_angstrom": [[4.097, 3.33, 10.041], [10.127, 4.707, 9.214], [1.263, 0.692, 9.108], [2.556, 7.418, 8.522], [3.32, 2.218, 10.989], [9.963, 9.049, 13.514], [2.048, 0.667, 7.695], [3.734, 3.728, 5.761], [1.288, 9.634, 9.633], [0.396, 8.59, 7.477], [4.088, 7.032, 8.171], [5.14, 9.681, 6.642], [4.251, 5.845, 7.084], [2.588, 2.968, 12.236], [6.38, 8.684, 9.925], [0.564, 5.816, 15.146], [0.31, 7.16, 9.791], [6.677, 4.137, 12.196], [7.866, 5.01, 7.372], [4.957, 4.532, 6.446], [5.914, 10.472, 7.844], [8.052, 0.084, 9.353], [1.022, 4.642, 8.335], [4.654, 8.32, 7.381], [9.32, 2.888, 14.018], [8.303, 6.997, 10.09], [7.579, 8.41, 7.673], [7.849, 2.363, 8.111], [0.417, 9.622, 14.753], [9.134, 9.117, 5.6], [1.935, 9.678, 14.369], [1.551, 3.405, 7.423], [7.167, 4.392, 9.703], [1.189, 8.236, 8.825], [7.769, 8.695, 12.154], [9.626, 6.05, 10.059], [4.064, 5.247, 11.666], [7.139, 3.821, 8.191], [4.312, 1.051, 11.51], [9.204, 5.132, 5.229], [3.721, 4.92, 10.111], [6.347, 9.361, 5.567], [3.873, 10.435, 5.969], [2.214, 4.958, 9.43], [7.15, 7.726, 11.009], [7.524, 7.031, 5.486], [5.048, 5.263, 13.987], [10.26, 1.348, 9.029], [2.306, 0.413, 6.111], [2.098, 1.589, 10.118], [7.704, 5.474, 5.824], [7.001, 9.549, 8.667], [0.225, 5.644, 5.617], [2.143, 3.384, 5.881], [7.676, 8.526, 6.047], [5.615, 3.677, 7.662], [6.231, 4.824, 5.417], [2.024, 1.841, 5.378], [4.59, 6.177, 9.459], [8.439, 2.44, 10.736], [0.423, 7.21, 5.161], [0.58, 5.734, 7.21], [1.295, 9.807, 5.445], [1.266, 4.502, 5.052], [0.193, 8.676, 5.885], [7.869, 3.96, 11.093], [5.501, 5.352, 12.457], [8.674, 1.581, 9.316], [6.24, 6.676, 11.832], [8.351, 9.153, 13.597], [8.036, 0.319, 13.669], [8.862, 1.455, 14.642], [9.32, 6.906, 21.113], [0.499, 3.095, 19.259], [7.57, 9.659, 22.887], [5.823, 8.37, 22.507], [4.05, 0.232, 19.175], [2.324, 4.386, 20.924], [7.621, 5.328, 15.507], [4.074, 1.976, 22.946], [5.732, 7.796, 17.088], [10.105, 3.448, 17.0], [5.45, 5.211, 17.146], [9.326, 3.128, 22.511], [0.572, 0.542, 21.413], [5.828, 4.378, 20.927], [0.576, 1.976, 22.94], [5.778, 0.134, 17.195], [0.686, 0.332, 19.312], [5.468, 2.478, 18.336], [9.321, 8.371, 22.506], [9.403, 9.565, 18.827], [4.067, 9.66, 22.881], [7.571, 7.219, 22.934], [4.059, 5.343, 19.282], [2.228, 0.377, 17.233], [2.368, 5.594, 17.233], [7.869, 8.462, 18.148], [7.572, 5.787, 21.407], [7.338, 1.471, 17.661], [7.442, 0.214, 19.318], [9.358, 6.175, 17.275], [5.87, 9.286, 18.685], [7.817, 3.216, 18.523], [2.359, 9.446, 18.701], [4.069, 7.221, 22.933], [4.072, 4.416, 22.879], [2.154, 4.371, 18.849], [0.636, 1.777, 17.761], [0.568, 9.662, 22.878], [4.07, 5.789, 21.407], [7.582, 7.096, 16.45], [7.588, 5.584, 19.291], [7.576, 1.974, 22.948], [4.073, 0.542, 21.419], [0.574, 4.417, 22.875], [4.07, 6.761, 17.67], [5.826, 9.629, 20.929], [2.323, 6.909, 21.109], [5.826, 3.124, 22.514], [2.325, 1.656, 21.125], [10.227, 0.636, 15.081], [5.822, 6.903, 21.117], [2.589, 8.081, 17.14], [2.32, 9.632, 20.923], [9.324, 4.381, 20.924], [2.325, 3.128, 22.509], [5.825, 1.653, 21.132], [4.066, 1.452, 17.281], [0.064, 8.634, 15.996], [9.323, 1.657, 21.127], [7.574, 0.54, 21.42], [0.603, 5.662, 19.228], [0.49, 8.351, 18.628], [7.786, 8.319, 14.865], [2.321, 8.373, 22.503], [4.155, 8.168, 19.118], [6.034, 4.333, 18.832], [0.571, 5.791, 21.401], [7.577, 4.415, 22.882], [9.316, 9.632, 20.927], [9.414, 4.531, 18.685], [0.761, 7.001, 16.926], [0.572, 7.221, 22.929], [2.562, 2.797, 17.72], [7.758, 1.86, 15.749], [9.31, 0.708, 17.645], [3.108, 0.025, 12.96], [5.893, 4.274, 15.456], [0.692, 2.916, 13.076], [3.604, 2.627, 14.057], [9.434, 4.48, 15.489], [4.751, 2.548, 15.744], [2.665, 5.273, 14.484], [9.136, 5.068, 11.408], [10.234, 5.81, 13.204], [6.135, 0.915, 12.628]]}, "structure_after_r2SCAN": {"cell_angstrom": [10.5, 10.5, 28.0], "elements": "O O Si O Si O O O O O Si Si O O O O O O O Si O O Si O O O O O Si O O O O Si O Si O Si O O Si O O O Si O O O Si O Si Si Si Si Si O O O O O O O O O Si Si Si Si O Si O Si O O O Hf O O O O O O O Hf Hf O O O O O Hf Hf O O O O O O Hf Hf O O Hf O Hf O O Hf Hf O Hf Hf O O Hf O Hf O O Hf O O O O O O Hf O Hf O O Hf O O O Hf O Hf Hf O O Hf Hf O O O O Ag Mg Ag Ag Mg O Ag O Ag Ag", "tags": "1110110010000111110001001100101010111010100110110100000000110000011111112122121211122221112122111121111112211221122212222121222211221112112221121111111111111", "positions_angstrom": [[4.167, 3.332, 9.857], [10.133, 4.673, 9.191], [1.282, 0.689, 9.113], [2.556, 7.418, 8.522], [3.548, 2.119, 10.788], [10.209, 8.851, 13.2], [2.048, 0.667, 7.695], [3.734, 3.728, 5.761], [1.287, 9.633, 9.633], [0.396, 8.59, 7.477], [4.088, 7.032, 8.171], [5.14, 9.681, 6.642], [4.251, 5.845, 7.084], [2.993, 2.799, 12.146], [6.38, 8.669, 9.9], [0.998, 5.706, 14.856], [0.322, 7.142, 9.786], [6.759, 4.074, 12.18], [7.866, 5.01, 7.372], [4.957, 4.532, 6.446], [5.914, 10.472, 7.844], [8.073, 0.074, 9.328], [1.022, 4.642, 8.335], [4.654, 8.32, 7.381], [9.672, 2.754, 13.58], [8.305, 6.935, 9.924], [7.579, 8.41, 7.673], [7.849, 2.363, 8.111], [0.773, 9.444, 14.373], [9.134, 9.117, 5.6], [2.247, 9.395, 13.845], [1.551, 3.405, 7.423], [7.186, 4.367, 9.705], [1.189, 8.236, 8.825], [7.921, 8.589, 12.0], [9.64, 6.019, 10.034], [4.153, 5.159, 11.628], [7.139, 3.821, 8.191], [4.618, 0.95, 11.084], [9.204, 5.132, 5.229], [3.754, 4.893, 10.069], [6.347, 9.361, 5.567], [3.873, 10.435, 5.969], [2.219, 4.949, 9.437], [7.206, 7.666, 10.893], [7.524, 7.031, 5.486], [5.274, 5.299, 13.93], [10.284, 1.345, 9.019], [2.306, 0.413, 6.111], [2.178, 1.577, 10.078], [7.704, 5.474, 5.824], [7.001, 9.549, 8.667], [0.225, 5.644, 5.617], [2.143, 3.384, 5.881], [7.676, 8.526, 6.047], [5.615, 3.677, 7.662], [6.231, 4.824, 5.417], [2.024, 1.841, 5.378], [4.594, 6.186, 9.454], [8.489, 2.422, 10.711], [0.423, 7.21, 5.161], [0.58, 5.734, 7.21], [1.295, 9.807, 5.445], [1.266, 4.502, 5.052], [0.193, 8.676, 5.885], [7.955, 3.947, 11.073], [5.612, 5.312, 12.373], [8.694, 1.572, 9.299], [6.304, 6.622, 11.71], [8.595, 9.033, 13.402], [8.334, 0.194, 13.432], [9.272, 1.337, 14.268], [9.919, 6.821, 20.722], [1.094, 3.025, 18.87], [8.17, 9.574, 22.496], [6.422, 8.285, 22.116], [4.63, 0.168, 18.781], [2.924, 4.301, 20.533], [8.201, 5.219, 15.009], [4.674, 1.891, 22.555], [6.206, 7.84, 16.73], [10.665, 3.336, 16.603], [6.292, 5.329, 16.771], [9.926, 3.043, 22.121], [1.171, 0.457, 21.022], [6.428, 4.293, 20.536], [1.175, 1.891, 22.55], [6.372, 0.092, 16.836], [1.269, 0.25, 18.92], [6.037, 2.454, 17.961], [9.92, 8.286, 22.115], [9.943, 9.464, 18.425], [4.667, 9.576, 22.49], [8.171, 7.134, 22.543], [4.672, 5.256, 18.85], [2.807, 0.291, 16.828], [2.952, 5.506, 16.845], [8.388, 8.336, 17.837], [8.171, 5.702, 21.016], [7.918, 1.412, 17.326], [8.038, 0.129, 18.937], [9.848, 6.058, 16.943], [6.43, 9.221, 18.313], [8.395, 3.146, 18.194], [2.9, 9.37, 18.319], [4.669, 7.136, 22.542], [4.671, 4.331, 22.488], [2.755, 4.289, 18.456], [1.22, 1.694, 17.392], [1.167, 9.577, 22.487], [4.67, 5.704, 21.016], [7.984, 6.832, 16.215], [8.185, 5.518, 18.916], [8.176, 1.889, 22.557], [4.672, 0.457, 21.028], [1.173, 4.332, 22.484], [4.617, 6.745, 17.292], [6.425, 9.544, 20.538], [2.922, 6.824, 20.718], [6.426, 3.04, 22.123], [2.924, 1.572, 20.734], [10.634, 0.482, 14.624], [6.421, 6.818, 20.726], [3.104, 7.997, 16.766], [2.919, 9.547, 20.532], [9.924, 4.296, 20.533], [2.924, 3.043, 22.118], [6.425, 1.568, 20.741], [4.654, 1.363, 16.937], [0.508, 8.51, 15.67], [9.922, 1.572, 20.737], [8.173, 0.455, 21.029], [1.2, 5.592, 18.795], [1.043, 8.273, 18.27], [8.125, 8.177, 14.671], [2.92, 8.288, 22.112], [4.675, 8.099, 18.763], [6.632, 4.283, 18.475], [1.171, 5.706, 21.011], [8.176, 4.33, 22.491], [9.916, 9.547, 20.536], [9.998, 4.431, 18.305], [1.274, 6.872, 16.615], [1.172, 7.136, 22.538], [3.149, 2.71, 17.342], [8.274, 1.83, 15.429], [9.888, 0.617, 17.254], [3.476, -0.168, 12.544], [6.472, 4.198, 15.075], [1.057, 2.853, 12.776], [4.141, 2.46, 13.83], [9.968, 4.333, 15.063], [5.395, 2.474, 15.407], [3.013, 5.212, 14.218], [9.162, 5.084, 11.375], [10.384, 6.463, 13.111], [6.307, 0.859, 12.509]]}, "run_times": ["melt and quench of 2 cells with the learned potential PET-MAD, 64 runs (157 atoms): 2,581 to 6,597 s each on 4 vCPUs (AMD EPYC, Intel Xeon).", "r²SCAN relaxation, 125 runs (157 atoms): 120 to 1,118 s each on 16 vCPUs (AMD EPYC, Intel Xeon).", "HSE06 single point, 4 runs (157 atoms): 373 to 488 s each on 16 vCPUs (AMD EPYC)."]}